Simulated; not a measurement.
{"formula": "Cu3Ag", "space_group": "Imma", "property": "plasma frequency and Fermi velocity", "method": {"name": "r²SCAN", "program": "The DFT code and BoltzTraP2 26.3.1", "known_error": "In our tests on 28 metals, its plasma frequencies missed the measured ones by 13% in the median and were mostly too high, most of all in the magnets Fe and FeSn, at 1.7 and 2.6 times the measured."}, "notes": ["BoltzTraP2 interpolated the bands from 6084 irreducible k-points. The sums over the Fermi surface are at 300 K, without spin–orbit coupling. The plasma frequency is Drude's, unscreened. All electrons are taken to have one mean free path λ, which isn't calculated. Correlations that make electrons heavier are left out."], "caution": "The crystal's structure or ground state is in some doubt; see the notes after the results.", "structure": {"cell": {"a": 3.701, "b": 3.755, "c": 14.896}, "sites": [["Cu", "4e", 0, 0.25, 0.071], ["Cu", "4e", 0, 0.25, 0.3065], ["Cu", "4e", 0, 0.25, 0.8059], ["Ag", "4e", 0, 0.25, 0.5676]], "relaxed_in": "r²SCAN", "starting_structure": "a calculated one from the Open Quantum Materials Database"}, "values": {"plasma_frequency_eV": 8.63, "rms_fermi_velocity_1e5_m_per_s": 11.5, "resistivity_times_mean_free_path_1e-16_ohm_m2": 7.73, "lowest_plasma_frequency_eV": 8.6, "highest_plasma_frequency_eV": 8.66, "resistivity_times_mean_free_path_along_best_axis_1e-16_ohm_m2": 7.67, "resistivity_times_mean_free_path_along_worst_axis_1e-16_ohm_m2": 7.83}, "ground_state": {"method": "r²SCAN", "program": "dft", "energy_above_hull_meV_per_atom": 87, "magnetic_order": "none"}, "notes_on_the_results": {"notes": ["The plasma frequency is 8.66 eV along a, 8.64 along b and 8.60 along c, with a root mean square of 8.63. On their own k-mesh, these sums have 0.28 states per eV and atom at the Fermi level.", "The resistivity times λ is 7.67 × 10⁻¹⁶ Ω m² along b, 7.70 along a and 7.83 along c, with a harmonic mean of 7.73.", "The remaining notes are on the crystal's structure and ground state.", "Another structure of this formula, one from OQMD in space group P4/nmm, lies 30 meV per atom below the crystal."]}, "run_times": {"this_property": ["r²SCAN single point with band energies (8 atoms, 512 k-points, bands at 130 k-points): 24 s on 4 vCPUs (AMD EPYC).", "r²SCAN single point with band energies, 16 runs (8 atoms, 512 k-points): from 12 s (bands at 322 k-points) to 28 s (bands at 869 k-points) on 16 vCPUs (AMD EPYC), summing to 4.5 min.", "BoltzTraP2, band interpolation and Boltzmann transport, 4 runs (8 atoms, 6 bands): from 15 s (870 irreducible k-points) to 52 s (2,236 irreducible k-points) on 4 vCPUs (AMD EPYC), summing to 1.7 min.", "BoltzTraP2, band interpolation and Boltzmann transport (8 atoms, 6 bands, 6,084 irreducible k-points): 2.4 min on 32 vCPUs (AMD EPYC).", "Together these used 2.6 vCPU-hours."]}}